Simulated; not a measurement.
{"formula": "CuHPO3·2H2O", "space_group": "P2_1/c", "property": "a calculation that gave no result", "of": {"calculation": "magnetocrystalline anisotropy", "settings": {"functional": "r2SCAN", "self-consistent": false}}, "method": {"name": "magnetocrystalline anisotropy, for the crystal as relaxed in r²SCAN+rVV10", "program": "dft"}, "notes": ["The remaining notes are on the crystal's structure and ground state.", "r²SCAN binds monovalent Cu in oxides too weakly against divalent Cu and the metal, by about 0.1 eV for each Cu atom in our test against measurement. So it makes Cu₂O unstable against CuO and Cu, though the real one is stable.", "Without a U, the gap in r²SCAN+rVV10 of a compound with moments on an open d shell can be several times too narrow.", "r²SCAN+rVV10 can choose the wrong magnetic order, or give one to a crystal that really has none."], "structure": {"cell": {"a": 7.062, "b": 7.198, "c": 8.766, "beta": 110.49}, "sites": [["Cu", "4e", 0.2276, 0.0314, 0.0844], ["H", "4e", 0.1275, 0.5541, 0.9271], ["H", "4e", 0.284, 0.2491, 0.3812], ["H", "4e", 0.3607, 0.5549, 0.2553], ["H", "4e", 0.4182, 0.0816, 0.6413], ["H", "4e", 0.5025, 0.1982, 0.01], ["P", "4e", 0.0859, 0.7126, 0.828], ["O", "4e", 0.0996, 0.6631, 0.6631], ["O", "4e", 0.1303, 0.2255, 0.1963], ["O", "4e", 0.2462, 0.6393, 0.4131], ["O", "4e", 0.3616, 0.2274, -0.0012], ["O", "4e", 0.4685, 0.5236, 0.2147]], "relaxed_in": "r²SCAN+rVV10", "starting_structure": "a measured one from the Crystallography Open Database"}, "ground_state": {"method": "r²SCAN+rVV10", "program": "dft", "energy_above_hull_meV_per_atom": 117, "magnetic_order": "antiferromagnetic"}, "notes_on_the_results": {"notes": ["The anisotropy is not settled, since second variation couldn't be solved, and self-consistent runs alone aren't made for an order of so low a symmetry. The finest k-mesh has 24 points, with a smearing of 0.05 eV."]}, "run_times": {"this_calculation": ["r²SCAN single point with force-theorem magnetic anisotropy, stopped by an error (48 atoms, 24 k-points, spin-polarised): 2.4 min on 16 vCPUs (Intel Xeon).", "r²SCAN single point (48 atoms, 24 k-points, spin-polarised): 48 s on 16 vCPUs (Intel Xeon).", "pymatgen, Ewald sums of magnetic dipoles: 1 s on 4 vCPUs (AMD EPYC).", "Together these used 51 vCPU-minutes."]}}